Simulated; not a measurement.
{"formula": "SrCa2Sn9", "space_group": "P4/mmm", "property": "Mössbauer parameters", "of": {"nucleus": "119Sn"}, "method": {"name": "r²SCAN", "program": "dft", "known_error": "In our tests its isomer shifts missed 27 measured ones by 0.12 mm/s on average, and its splittings were typically a quarter off, and too large for tin(II)."}, "notes": ["The parameters are for atoms at rest. Velocities are for the γ ray of 23.87 keV. The splitting has the sign of eQVzz, for the excited level's tabulated quadrupole moment Q of −132 mb (Stone, IAEA, INDC(NDS)-0833, 2021). A site's number counts its element's sites in the structure's order.", "The isomer shift is against CaSnO₃ or SnO₂, from the density at the nucleus by a straight line that is fitted to the measured shifts of 27 sites. How well it ranks similar crystals hasn't been tested.", "Spin–orbit coupling is left out, which can move the gradients at and beside Sn. In our tests it moved some heavy elements' by next to nothing, and Bi's in Bi₂Se₃ by over half.", "The remaining notes are on the crystal's structure and ground state.", "r²SCAN puts grey tin, the reference for Sn, about 0.1 eV per atom too far below white tin, the metal (against the real difference in Mehl et al., arXiv:2010.07168). So a metal's formation energy can be about 0.1 eV too high for each Sn atom, as our fit to measured intermetallics also finds, with a wide scatter. That changes its energy above the hull only where elemental Sn is a competing phase."], "structure": {"cell": {"a": 4.785, "c": 14.274}, "sites": [["Sr", "1a", 0, 0, 0], ["Ca", "2g", 0, 0, 0.3357], ["Sn", "1c", 0.5, 0.5, 0], ["Sn", "2e", 0, 0.5, 0.5], ["Sn", "2h", 0.5, 0.5, 0.3356], ["Sn", "4i", 0, 0.5, 0.1719]], "relaxed_in": "r²SCAN", "starting_structure": "a calculated one from the Alexandria database"}, "values": {"sites": {"Sn1": {"isomer_shift_mm_per_s": 2.62, "quadrupole_splitting_mm_per_s": -1.3, "Vzz_1e21_V_per_m2": 15.6, "asymmetry": 0, "Vzz_axis": "along c"}, "Sn2": {"isomer_shift_mm_per_s": 2.6, "quadrupole_splitting_mm_per_s": -1.11, "Vzz_1e21_V_per_m2": 13.4, "asymmetry": 0.01, "Vzz_axis": "at right angles to c"}, "Sn3": {"isomer_shift_mm_per_s": 2.58, "quadrupole_splitting_mm_per_s": -0.94, "Vzz_1e21_V_per_m2": 11.3, "asymmetry": 0, "Vzz_axis": "along c"}, "Sn4": {"isomer_shift_mm_per_s": 2.6, "quadrupole_splitting_mm_per_s": -1.11, "Vzz_1e21_V_per_m2": 13.3, "asymmetry": 0.01, "Vzz_axis": "at right angles to c"}}, "mean_isomer_shift_mm_per_s": 2.6}, "ground_state": {"method": "r²SCAN", "program": "dft", "energy_above_hull_meV_per_atom": 65, "magnetic_order": "none"}, "notes_on_the_results": {"notes": ["By Löwdin's projections, Sn1's valence shell holds 1.51 s and 2.45 p electrons, of which the p orbital along the axis of Vzz holds 0.69 electrons, and the two across it 0.88 each on average; Sn2's valence shell holds 1.59 s and 2.54 p electrons, of which the p orbital along the axis of Vzz holds 0.72 electrons, and the two across it 0.91 each on average; Sn4's valence shell holds 1.55 s and 2.50 p electrons, of which the p orbital along the axis of Vzz holds 0.71 electrons, and the two across it 0.89 each on average. These counts move charge from anions to cations, so they compare only between sites with like neighbours, and to about 0.03 electron. In our tests an imbalance of under 0.2 electron followed the gradient poorly. In a few test crystals an s electron was worth about +3.6 mm/s of shift, and a p electron −0.4."]}, "run_times": {"this_property": ["r²SCAN single point with electric field gradients (12 atoms, 588 k-points): 12 s on 16 vCPUs (AMD EPYC).", "r²SCAN single point with electric field gradients (12 atoms, 288 k-points): 29 s on 4 vCPUs (AMD EPYC).", "r²SCAN single point (12 atoms, 288 k-points): 41 s on 4 vCPUs (AMD EPYC).", "Together these used 7.9 vCPU-minutes."]}}